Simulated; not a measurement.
{"material": "amorphous Mg₁O₀.₈₆N₀.₁ on GaN", "family": "amorphous insulators on GaN and silicon carbide", "design": {"channel": "GaN", "host": "Mg", "guest": "Mg", "share": 0.2, "nitrogen": 0.1}, "what": "one cell of amorphous Mg₁O₀.₈₆N₀.₁", "formula": "Mg68N6O59", "method": "Quenched from the melt with the learned potential PET-MAD, which also gave the vibrations, and relaxed with its cell in r²SCAN (our DFT code). The gap with vibrations is from one snapshot, so its difference from the gap at rest is noisy. A gap is at Γ. It passes over one filled level for every 20 anions, and up to as many empty ones that are spread over fewer than ten atoms. The optical permittivity is from r²SCAN in VASP.", "check_against_measurements": {"summary": "Barriers for holes were compared with 18 photoemission values from three groups, mostly of simple oxides on GaN. A change of insulator within one group's values was 0.63 eV off, against 1.03 eV for predicting no change, but among the metal oxides alone it was hardly better than predicting no change. Barriers for electrons failed the same check (1.6 eV off, no better than no change), and oxynitrides, the interface's own dipole and the other properties are unchecked.", "properties": {"barrier for holes": {"bar": "missed, with an error in a change of 0.63 eV, where 0.5 was allowed and predicting no change gives 1.03", "least_change_taken_as_resolved": "0.65 eV"}}, "failed": {"barrier for electrons": "an error in a change of 1.63 eV, against a bar of 0.50 and 1.60 for predicting no change"}}, "known_limit": "Against 12 measured cases on GaN and SiC, ten of this method's conduction edges were within about 0.8 eV, as often high as low. MgO's was about 3 eV too low, and that of an oxide of Al and Ti 1.5 eV too high. So a change in the barrier for electrons between insulators was no better than predicting none.", "caveats": ["By our own rule, a cell is partly crystallised if its cations' strongest Bragg peak is over half a perfect crystal's. Glassy ones have 0.15 to 0.4 of it, and some lie between.", "The hybrid's gaps of these glasses can miss those of real films by about 2 eV either way. Silica's is 9.9 eV against a measured 8.9 (Afanas'ev and Stesmans, 2000), and MgO's barriers on GaN are 2.3 eV for holes and 0.1 for electrons, against a measured 1.2 and 2.8 (Supardan and colleagues, 2019)."], "quench_ps": 14.4, "partly_crystallised": true, "density_g_cm3": 3.347, "optical_permittivity_zz": 3.262, "gap_ev": {"r2scan": 1.889, "hse06": 2.668, "dielectric_dependent_pbe0": 3.836, "dielectric_dependent_pbe0_with_vibrations": 3.54}, "cations": {"Mg": {"anions_around": 5.559, "median_bond_angstrom": 2.109}}, "largest_force_left_ev_angstrom": 2.847, "structure_from_learned_potential": {"lattice_angstrom": [[11.335, 0.0, 0.0], [0.0, 11.335, 0.0], [0.0, 0.0, 11.335]], "sites_fractional": [["Mg", 0.2616, 0.3368, 0.9274], ["O", 0.1942, 0.7963, 0.8086], ["O", 0.4882, 0.3459, 0.1593], ["Mg", 0.1081, 0.3284, 0.4812], ["Mg", 0.6627, 0.6072, 0.4575], ["Mg", 0.5751, 0.3141, 0.3083], ["O", 0.2461, 0.045, 0.7627], ["O", 0.612, 0.0925, 0.0729], ["Mg", 0.4578, 0.0857, 0.3883], ["O", 0.3567, 0.1926, 0.9634], ["Mg", 0.5801, 0.3936, 0.5201], ["Mg", 0.5082, 0.9649, 0.0105], ["O", 0.803, 0.0361, 0.8603], ["Mg", 0.3106, 0.9378, 0.2113], ["Mg", 0.8524, 0.0021, 0.6939], ["O", 0.4893, 0.5845, 0.4762], ["Mg", 0.7682, 0.1534, 0.4425], ["Mg", 0.824, 0.3947, 0.0513], ["Mg", 0.325, 0.9087, 0.8473], ["Mg", 0.7516, 0.8205, 0.1158], ["Mg", 0.1572, 0.4474, 0.2488], ["Mg", 0.8977, 0.9687, 0.325], ["O", 0.8402, 0.1276, 0.2813], ["Mg", 0.9229, 0.5471, 0.6068], ["O", 0.0867, 0.1607, 0.1223], ["O", 0.8486, 0.0031, 0.5158], ["Mg", 0.7058, 0.8939, 0.4911], ["O", 0.6757, 0.4467, 0.3633], ["O", 0.571, 0.4323, 0.6965], ["O", 0.9152, 0.5346, 0.4308], ["O", 0.097, 0.2748, 0.8831], ["O", 0.6141, 0.1508, 0.3485], ["O", 0.6615, 0.9187, 0.669], ["O", 0.8573, 0.5889, 0.7633], ["O", 0.9548, 0.2513, 0.4591], ["Mg", 0.8118, 0.7358, 0.3426], ["O", 0.0586, 0.665, 0.6146], ["Mg", 0.0395, 0.3147, 0.0551], ["Mg", 0.7719, 0.7478, 0.7283], ["Mg", 0.3391, 0.5133, 0.0957], ["Mg", 0.3756, 0.8249, 0.437], ["O", 0.7548, 0.7717, 0.9308], ["Mg", 0.9269, 0.5345, 0.2509], ["Mg", 0.3454, 0.3033, 0.273], ["N", 0.1459, 0.8637, 0.1886], ["O", 0.4264, 0.102, 0.5988], ["O", 0.8926, 0.9134, 0.1193], ["N", 0.4331, 0.3277, 0.4334], ["O", 0.3964, 0.7831, 0.2598], ["Mg", 0.6504, 0.2826, 0.7101], ["O", 0.0829, 0.6033, 0.2463], ["Mg", 0.8553, 0.6253, 0.9838], ["Mg", 0.4132, 0.4362, 0.7617], ["N", 0.833, 0.6621, 0.1737], ["Mg", 0.537, 0.4423, 0.0206], ["Mg", 0.6424, 0.0287, 0.798], ["Mg", 0.7248, 0.1604, 0.9601], ["O", 0.7337, 0.9003, 0.3013], ["Mg", 0.5695, 0.8403, 0.2784], ["O", 0.1359, 0.549, 0.8373], ["O", 0.1794, 0.4821, 0.4918], ["Mg", 0.6971, 0.0666, 0.223], ["O", 0.3288, 0.5742, 0.6937], ["O", 0.985, 0.1244, 0.704], ["Mg", 0.2088, 0.1221, 0.3362], ["O", 0.191, 0.416, 0.079], ["O", 0.3319, 0.9259, 0.0271], ["Mg", 0.0335, 0.696, 0.7981], ["Mg", 0.6914, 0.5267, 0.7942], ["Mg", 0.0369, 0.9996, 0.1199], ["O", 0.577, 0.8333, 0.0978], ["O", 0.6131, 0.6709, 0.7324], ["Mg", 0.3431, 0.4885, 0.4465], ["Mg", 0.2614, 0.0251, 0.5838], ["O", 0.1716, 0.2934, 0.3203], ["Mg", 0.0091, 0.4265, 0.836], ["O", 0.0549, 0.0476, 0.3535], ["Mg", 0.5039, 0.9562, 0.5997], ["O", 0.5983, 0.1887, 0.8343], ["Mg", 0.106, 0.5701, 0.0156], ["Mg", 0.4058, 0.1446, 0.7998], ["Mg", 0.9911, 0.7627, 0.1754], ["Mg", 0.0836, 0.6232, 0.4337], ["Mg", 0.216, 0.7633, 0.6201], ["N", 0.3542, 0.1185, 0.2211], ["O", 0.2931, 0.9794, 0.4122], ["O", 0.9611, 0.4776, 0.9938], ["O", 0.1835, 0.1827, 0.5511], ["Mg", 0.9079, 0.2711, 0.6274], ["O", 0.9294, 0.3691, 0.2116], ["O", 0.052, 0.9817, 0.9358], ["O", 0.3884, 0.4647, 0.9291], ["O", 0.3999, 0.8168, 0.628], ["Mg", 0.2291, 0.7013, 0.2449], ["Mg", 0.1298, 0.8874, 0.3802], ["O", 0.631, 0.6843, 0.3127], ["Mg", 0.4695, 0.6451, 0.6328], ["Mg", 0.9892, 0.2115, 0.2775], ["Mg", 0.2987, 0.6358, 0.863], ["O", 0.0104, 0.7254, 0.9779], ["Mg", 0.5315, 0.8125, 0.7746], ["Mg", 0.1579, 0.2029, 0.7331], ["O", 0.2229, 0.7366, 0.4347], ["Mg", 0.4109, 0.7539, 0.0743], ["O", 0.2567, 0.6651, 0.0485], ["O", 0.969, 0.8056, 0.3799], ["N", 0.6953, 0.5089, 0.9823], ["O", 0.9269, 0.8469, 0.7386], ["O", 0.5328, 0.9163, 0.4354], ["O", 0.1116, 0.921, 0.5814], ["O", 0.8663, 0.2489, 0.9782], ["O", 0.4876, 0.9713, 0.8335], ["O", 0.0162, 0.4011, 0.6626], ["Mg", 0.8335, 0.3811, 0.414], ["Mg", 0.8969, 0.8862, 0.9329], ["Mg", 0.9697, 0.1381, 0.8922], ["O", 0.3192, 0.525, 0.2728], ["Mg", 0.2449, 0.1109, 0.0624], ["Mg", 0.0949, 0.9469, 0.7647], ["O", 0.445, 0.7384, 0.901], ["Mg", 0.1662, 0.5124, 0.6639], ["Mg", 0.0237, 0.0844, 0.5221], ["Mg", 0.1622, 0.8233, 0.0067], ["N", 0.7414, 0.2944, 0.5638], ["O", 0.3153, 0.2982, 0.7358], ["O", 0.5034, 0.5954, 0.1161], ["Mg", 0.4696, 0.6169, 0.2924], ["Mg", 0.3491, 0.2509, 0.5678], ["O", 0.7759, 0.732, 0.5262], ["Mg", 0.6026, 0.683, 0.9695], ["Mg", 0.4681, 0.1885, 0.097], ["Mg", 0.9605, 0.8147, 0.5588], ["Mg", 0.676, 0.5767, 0.1827]]}, "structure_after_r2scan": {"lattice_angstrom": [[11.543, 1.162, -0.606], [1.162, 10.769, 0.206], [-0.606, 0.206, 10.855]], "sites_fractional": [["Mg", 0.2625, 0.341, 0.9046], ["O", 0.1945, 0.7822, 0.8071], ["O", 0.5139, 0.2847, 0.1849], ["Mg", 0.0486, 0.3654, 0.4586], ["Mg", 0.6412, 0.7012, 0.5156], ["Mg", 0.58, 0.2143, 0.5321], ["O", 0.236, 0.036, 0.7589], ["O", 0.6256, 0.0484, 0.058], ["Mg", 0.4343, 0.0375, 0.4138], ["O", 0.357, 0.1466, 0.9502], ["Mg", 0.5864, 0.4348, 0.5578], ["Mg", 0.4814, 0.9741, 0.0046], ["O", 0.8009, 0.101, 0.8717], ["Mg", 0.3018, 0.9337, 0.2085], ["Mg", 0.8197, 0.0641, 0.6696], ["O", 0.5001, 0.6087, 0.5013], ["Mg", 0.7717, 0.2079, 0.4281], ["Mg", 0.8383, 0.4037, 0.0104], ["Mg", 0.3469, 0.8598, 0.818], ["Mg", 0.7364, 0.8674, 0.1019], ["Mg", 0.1993, 0.432, 0.2722], ["Mg", 0.8735, 0.9805, 0.3027], ["O", 0.7678, 0.1738, 0.24], ["Mg", 0.9275, 0.5903, 0.5914], ["O", 0.9368, 0.2144, 0.0668], ["O", 0.8543, 0.0233, 0.4854], ["Mg", 0.6978, 0.9432, 0.476], ["O", 0.6457, 0.389, 0.386], ["O", 0.584, 0.4612, 0.7433], ["O", 0.9322, 0.5436, 0.4096], ["O", 0.1099, 0.2558, 0.8982], ["O", 0.5839, 0.0985, 0.4031], ["O", 0.6831, 0.9664, 0.6623], ["O", 0.8884, 0.6144, 0.7694], ["O", 0.9073, 0.2873, 0.4422], ["Mg", 0.8277, 0.727, 0.3415], ["O", 0.0682, 0.6654, 0.6052], ["Mg", 0.0917, 0.3082, 0.077], ["Mg", 0.7834, 0.7961, 0.7211], ["Mg", 0.3876, 0.4673, 0.1039], ["Mg", 0.3879, 0.7847, 0.4468], ["O", 0.7571, 0.8393, 0.9061], ["Mg", 0.951, 0.5221, 0.2079], ["Mg", 0.4283, 0.3076, 0.3318], ["N", 0.1506, 0.8622, 0.1828], ["O", 0.4048, 0.0772, 0.5909], ["O", 0.8855, 0.9541, 0.1121], ["N", 0.4376, 0.3469, 0.5182], ["O", 0.4168, 0.7559, 0.2588], ["Mg", 0.689, 0.2743, 0.7805], ["O", 0.1031, 0.5982, 0.2242], ["Mg", 0.864, 0.6594, 0.9745], ["Mg", 0.4374, 0.3752, 0.7415], ["N", 0.8436, 0.6931, 0.1591], ["Mg", 0.551, 0.512, 0.937], ["Mg", 0.6498, 0.0252, 0.8398], ["Mg", 0.7791, 0.1165, 0.0554], ["O", 0.717, 0.9067, 0.2914], ["Mg", 0.5771, 0.8127, 0.2759], ["O", 0.1486, 0.5218, 0.8461], ["O", 0.1852, 0.4519, 0.4661], ["Mg", 0.6227, 0.1011, 0.2336], ["O", 0.324, 0.5634, 0.6759], ["O", 0.9859, 0.1373, 0.6919], ["Mg", 0.1841, 0.1403, 0.3357], ["O", 0.2392, 0.3844, 0.0886], ["O", 0.328, 0.9043, 0.0116], ["Mg", 0.0439, 0.702, 0.7938], ["Mg", 0.7353, 0.5383, 0.7832], ["Mg", 0.0317, 0.023, 0.1249], ["O", 0.5768, 0.8023, 0.087], ["O", 0.6333, 0.7101, 0.7], ["Mg", 0.3379, 0.5248, 0.4832], ["Mg", 0.2628, 0.9969, 0.5798], ["O", 0.0742, 0.3269, 0.2637], ["Mg", 0.9996, 0.4413, 0.8339], ["O", 0.0252, 0.0732, 0.3133], ["Mg", 0.5231, 0.9113, 0.6471], ["O", 0.5475, 0.2029, 0.7972], ["Mg", 0.1289, 0.5638, 0.0325], ["Mg", 0.4053, 0.1247, 0.7769], ["Mg", 0.9958, 0.7731, 0.1675], ["Mg", 0.0847, 0.6326, 0.4145], ["Mg", 0.2179, 0.7433, 0.6185], ["N", 0.3384, 0.1346, 0.2511], ["O", 0.282, 0.957, 0.4003], ["O", 0.9839, 0.4761, 0.0221], ["O", 0.1588, 0.1864, 0.5157], ["Mg", 0.884, 0.3055, 0.6383], ["O", 0.8069, 0.421, 0.1971], ["O", 0.0632, 0.0019, 0.9367], ["O", 0.4059, 0.4324, 0.9214], ["O", 0.3712, 0.8191, 0.6351], ["Mg", 0.2545, 0.6826, 0.2373], ["Mg", 0.1314, 0.8855, 0.3698], ["O", 0.6745, 0.6399, 0.3427], ["Mg", 0.4738, 0.6442, 0.6913], ["Mg", 0.9245, 0.2481, 0.2512], ["Mg", 0.3003, 0.6041, 0.8627], ["O", 0.0186, 0.7378, 0.9742], ["Mg", 0.6104, 0.7544, 0.8936], ["Mg", 0.1346, 0.2175, 0.7085], ["O", 0.2391, 0.7038, 0.4317], ["Mg", 0.4306, 0.7235, 0.0698], ["O", 0.2807, 0.643, 0.0499], ["O", 0.9785, 0.8085, 0.3655], ["N", 0.7115, 0.5659, 0.9565], ["O", 0.9356, 0.879, 0.7342], ["O", 0.5405, 0.8643, 0.4565], ["O", 0.1093, 0.9228, 0.5617], ["O", 0.849, 0.3565, 0.8221], ["O", 0.5034, 0.9369, 0.8304], ["O", 0.0194, 0.4028, 0.6481], ["Mg", 0.7879, 0.4688, 0.3719], ["Mg", 0.9093, 0.9139, 0.9199], ["Mg", 0.9555, 0.1768, 0.8824], ["O", 0.3562, 0.4959, 0.2874], ["Mg", 0.218, 0.0712, 0.9348], ["Mg", 0.0851, 0.9587, 0.7483], ["O", 0.4515, 0.6858, 0.8784], ["Mg", 0.1762, 0.4845, 0.6621], ["Mg", 0.0118, 0.0996, 0.5036], ["Mg", 0.1723, 0.8218, 1.0], ["N", 0.7294, 0.2473, 0.6084], ["O", 0.2796, 0.303, 0.7234], ["O", 0.5417, 0.5354, 0.132], ["Mg", 0.5175, 0.565, 0.3169], ["Mg", 0.3094, 0.2578, 0.5526], ["O", 0.8047, 0.755, 0.5327], ["Mg", 0.6967, 0.6116, 0.1336], ["Mg", 0.3973, 0.2072, 0.1043], ["Mg", 0.9587, 0.846, 0.5481], ["Mg", 0.6525, 0.3584, 0.2072]]}, "run_times": ["r²SCAN and HSE06 on the channel's crystal in our DFT code (4 atoms): 11 s on 16 vCPUs (Intel Xeon).", "melt, quench and vibrations of the glass with PET-MAD, 6 runs (133 atoms): 2,557 to 3,021 s each on 4 vCPUs (AMD EPYC).", "r²SCAN relaxation of the glass in our DFT code, 6 runs (133 atoms): 213 to 528 s each on 16 vCPUs (AMD EPYC).", "levels of the glass in our DFT code, once with HSE06 and twice with dielectric-dependent PBE0, 6 runs (133 atoms): 305 to 602 s each on 16 vCPUs (AMD EPYC).", "melt and quench of the insulator on the channel with PET-MAD, 10 runs (319 atoms): 1,424 to 2,404 s each on 16 vCPUs (AMD EPYC).", "r²SCAN relaxation of the stack in our DFT code, 10 runs (409 atoms): 269 to 676 s each on 16 vCPUs (AMD EPYC, Intel Xeon)."]}